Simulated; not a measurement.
{"formula": "AuGa2", "space_group": "Fm-3m", "property": "the elastic constants, and the bulk, shear and Young's moduli", "method": {"name": "small strains, starting from the crystal as relaxed in optB86b-vdW", "program": "VASP 6.6.1", "run_in": "optB86b-vdW", "as_run": ["VASP strained the relaxed crystal, in optB86b-vdW."], "in_general": "The cell is strained slightly along each independent direction, its atoms are relaxed, and the elastic constants are read from the stresses, in the ground state's own method and magnetic order. The moduli are Hill's means for a dense polycrystal at 0 K. They say how a perfect crystal gives at first, and nothing of when it yields or breaks. Our DFT code, VASP or ABINIT gives the forces and stresses, and our own scripts fit the constants to them. Outside our DFT code they also relax the atoms, and they correct VASP's stress for its cutoff."}, "notes": ["VASP strained the relaxed crystal, in optB86b-vdW."], "values": {"bulk_modulus_in_GPa": 73, "shear_modulus_in_GPa": 16, "Young's_modulus_in_GPa": 46}, "structure": {"cell": {"a": 6.164}, "sites": [["Au", "4a", 0, 0, 0], ["Ga", "8c", 0.25, 0.25, 0.25]], "relaxed_in": "optB86b-vdW", "starting_structure": "a measured one from the Crystallography Open Database"}, "notes_on_the_results": {"notes": ["Elastic constants in GPa (atoms relaxed under strains of about 2%): C₁₁ = 86.7, C₁₂ = 65.7, C₄₄ = 22.3.", "A polycrystal, by Hill's mean: bulk modulus 72.7 GPa, shear modulus 16.5 GPa, Young's modulus 46.0 GPa, Poisson's ratio 0.39."]}, "run_times": {"this_calculation": ["The learned potential PET-OMat, finite-difference Hessian to precondition DFT's relaxation, 2 runs (3 atoms): 9 to 11 s each on 4 vCPUs (AMD EPYC).", "VASP, optB86b-vdW relaxation in a fixed cell for the elastic constants, 2 runs (3 atoms, 17×17×17 k-mesh): 4.5 min (2 steps) and 6.3 min (3 steps) on 16 vCPUs (Intel Xeon).", "Together these used 2.9 vCPU-hours."]}}